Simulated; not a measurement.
{"what": "One Ar atom of 50 eV hits bare Cu(111), after adding 9.1 Cl per nm², along the normal, as an ion from a plasma would", "aimed_at": "point 1 of an evenly scattered sequence", "series": "Other records change one of the energy, the projectile, the angle, the aim and the surface.", "method": "Born–Oppenheimer dynamics on r²SCAN forces from plane-wave PAW DFT in VASP, at a cutoff of 400 eV, with the PAW files Cu, Cl_h and Ar_GW, the Γ point, Gaussian smearing of 0.2 eV and no dipole correction. Our script moved the atoms by velocity Verlet, with a varying time step. The slab was relaxed in r²SCAN, to forces of 0.04 eV/Å, and starts at rest, with no thermal or zero-point motion. The Ar arrives as a neutral atom with 50 eV far from the surface, and stands for an ion that has been neutralised on its way in. The atoms at the slab's back are on weak springs, with friction and a mass of at least 16 daltons, so that they take up the shock as a deep solid would. Atoms over 5.6 Å to the side of the first contact have a weaker friction, which takes up what would have spread sideways, unless the projectile has touched them or they're off their sites. Spin-polarised states are tried as atoms come loose, but only for H and for those with two or more unpaired electrons when free, and not always for fast ones, which can be taken out from 1 Å beyond a bond's length. If a trial's state is lower, and the atom or group that gains the moment is loose, that gets the difference back as motion, having been pulled back by too high a state. Otherwise the difference is lost. Whatever comes clear of the slab is taken out of the cell, and its energy is corrected for the rest of its way by calculating it and the slab apart. The run ends 60 fs after the last atom had 1 eV or was on its way out, or at a limit of time or steps. It goes on for up to 510 fs after the hardest collision while a halogen, or a projectile heavier than He, is driven in and most of the energy is potential, since it may then rebound. This one first stopped at 268 fs, and was continued in case a displaced atom had been slow only at its turning point. If a bond has changed, an atom other than H is over 2 Å from its place, or the slab has gained or lost an atom, it's then relaxed with its back held, which is a sudden quench.", "surface": "The slab was cut from the bulk crystal, with 5 atomic layers. The lowest 2 are held at the bulk's places. The modified layer is the lowest of 12,209 structures that a search on learned potentials tried, of which r²SCAN+rVV10 in our DFT code relaxed and ranked the best. It needn't be the form that a plasma leaves. For this impact it was repeated sideways, to 3 times the area. The cell is Cu₁₈₀Cl₁₈, over 198 Å², and 10.1 Å thick. Here only 36 atoms count as its back, and the rest are free. Before the impact, as judged by distance, 18 of the cell's 18 Cl atoms are already bonded to the host.", "known_errors": "This is one trajectory, and no yield or mean. The first collision changes smoothly with the aim and the energy, but what leaves and what damage stays can change wholly with a shift of a few tenths of an Å, as a real surface's vibrations would bring. The surface is undamaged, where one under a plasma is soon disordered. The electrons stay in their ground state, so an ion's neutralisation energy and any heating of the electrons are left out. Along the part of its path that lies no more than 1 Å outside the slab, Lindhard and Scharff's formula puts the projectile's loss to them at 4.0 eV (8% of its energy), which is only a rough guide for so slow an atom. The usual cells' sizes and frictions were tested with the learned potential NEP89 and a ZBL repulsion, on 780 impacts of Ar at 25 to 75 eV on 13 surfaces, against cells of about 800 to 1,500 atoms, which for the amorphous ones were wider but no deeper. The projectile's fate was the same in 97%, and the energy that it kept differed by a mean 0.4% of the impact's. Where either cell lost an atom off its top, both lost as many in about 70%. The counts of broken bonds differed by 28% of their mean. This sort of impact hasn't been checked against measurements.", "doubts": ["Some of these results are doubtful; see the notes after them."], "depths": "Depths count down from the host's top, which is the highest atom of its own elements in the slab at rest, outside any loose molecule, and are negative above that. Bonds are judged by distance.", "first_atoms_near_the_line_of_flight_in_r²SCAN": [{"atom": "Cl", "depth_Å": -1.57, "off_the_line_by_Å": 0.84, "bonded_to": "3 Cu", "its_shortest_bond_Å": 2.21, "Bader_charge_e": -0.49}, {"atom": "Cu", "depth_Å": 0.41, "off_the_line_by_Å": 0.17, "bonded_to": "9 Cu and 1 Cl", "its_shortest_bond_Å": 2.21, "Bader_charge_e": 0.19}, {"atom": "Cu", "depth_Å": 2.32, "off_the_line_by_Å": 1.4, "bonded_to": "12 Cu", "its_shortest_bond_Å": 2.45, "Bader_charge_e": 0.02}, {"atom": "Cu", "depth_Å": 2.46, "off_the_line_by_Å": 1.4, "bonded_to": "12 Cu", "its_shortest_bond_Å": 2.45, "Bader_charge_e": 0.02}], "outcome_in_r²SCAN": "The Ar is reflected, and keeps 4.06 eV (8.1% of its energy). Knocked off the top: Cl and Cl. Once relaxed, atoms of the slab that have moved by over 1 Å: 3 Cu and 10 Cl (the deepest began 0.4 Å beneath the host's top), of which 1 took a like atom's place. The furthest move is 4.13 Å. Bonds between its remaining atoms that are broken: 20 Cu–Cu and 17 Cu–Cl. New ones: 15 Cu–Cl and 5 Cu–Cu (2.16 to 2.75 Å).", "the_trajectory_in_r²SCAN": {"fs": 531, "steps": 170, "the_projectile's_greatest_depth_Å": -0.53, "its_closest_approaches_Å": {"Cl": 1.45, "Cu": 1.55}, "what_came_clear": [{"what": "Ar", "through": "the top", "clear_after_fs": 180, "kinetic_energy_far_away_eV": 4.06, "degrees_from_the_normal": 21, "turned_by_degrees": 159, "cost_of_the_rest_of_its_way_when_taken_out_eV": 0.01}, {"what": "Cl", "through": "the top", "clear_after_fs": 201, "from_depths_Å": [-1.6], "kinetic_energy_far_away_eV": 1.63, "degrees_from_the_normal": 23, "cost_of_the_rest_of_its_way_when_taken_out_eV": 0.09}, {"what": "Cl", "through": "the top", "clear_after_fs": 210, "from_depths_Å": [-1.6], "kinetic_energy_far_away_eV": 1.23, "degrees_from_the_normal": 2, "cost_of_the_rest_of_its_way_when_taken_out_eV": 0.32}], "greatest_kinetic_energy_of_one_of_the_slab's_atoms_eV": {"Cu": {"in_the_trajectory": 10.74, "from_a_head-on_collision_of_two_free_atoms": 47.4}, "Cl": {"in_the_trajectory": 17.72, "from_a_head-on_collision_of_two_free_atoms": 49.82}}, "where_the_energy_is_at_the_end_eV": {"the_motion_of_all_that_left": 6.93, "the_motion_of_all_that_stayed": 5.65, "potential_energy": 11.84, "taken_up_by_friction": 25.93, "lost_by_the_total's_error": -0.36}, "some_steps": {"columns": ["fs", "the projectile's depth, Å", "its kinetic energy, eV", "its nearest atom, Å", "the slab's kinetic energy, eV", "the potential energy, eV"], "rows": [[0.8, -5.14, 50.01, "Cl 3.67", 0.0, -0.01], [5.0, -4.49, 49.9, "Cl 3.04", 0.0, 0.07], [9.2, -3.84, 49.01, "Cl 2.43", 0.01, 0.97], [13.5, -3.2, 44.02, "Cl 1.86", 0.23, 5.75], [18.2, -2.56, 30.6, "Cl 1.47", 3.47, 16.0], [19.3, -2.44, 27.28, "Cl 1.45", 5.58, 17.23], [24.1, -1.98, 21.55, "Cl 1.71", 16.21, 12.21], [30.5, -1.49, 20.62, "Cu 2.03", 14.35, 15.06], [53.6, -0.55, 7.37, "Cu 1.68", 23.64, 19.02], [91.5, -1.79, 3.78, "Cl 2.65", 21.57, 24.52], [136.3, -3.57, 4.08, "Cl 3.38", 16.08, 25.64], [180.2, -5.39, 4.07, "Cl 4.11", 16.45, 20.05], [223.2, null, null, null, 13.19, 16.51], [504.5, null, null, null, 6.96, 11.28]]}}, "the_hardest_collision": {"about": "The step with the greatest force on the projectile, before anything had left. Its potential energy counts from the slab at rest and the projectile far away, and is a single point in each method on r²SCAN's structures. ", "fs": 19.3, "depth_Å": -2.44, "nearest_atom": "Cl", "distance_Å": 1.45, "r²SCAN_force_eV_per_Å": 45.8, "the_projectile's_kinetic_energy_eV": 27.28, "potential_energy_eV": {"r²SCAN": 17.23, "r²SCAN+rVV10": 17.04, "PBEsol": 16.34, "RPBE": 17.66}, "the_methods'_spread": "1.32 eV, which is 3% of the impact's energy"}, "afterwards": {"about": "The slab was relaxed in r²SCAN to forces of 0.07 eV/Å, which can leave a few tenths of an eV of strain. The lasting energy is that of this slab, and of each atom or group that was taken out, relaxed and at rest, over the untouched slab's and the free projectile's. The other methods' are single points on r²SCAN's structures. One k-point couples the damage to its periodic images, so each method's value includes -0.35 eV, by which a shifted 2×2 mesh changes r²SCAN's on the same structures.", "methods_on_its_sign": "they agree", "starting_places_with_no_like_atom_within_1_Å": "2 Cu and 12 Cl", "the_furthest_moves_of_over_1_Å": ["Cu from -4.24 2.55 -0.42 to -2.40 4.52 2.72", "Cu from -4.22 -0.03 -0.07 to -4.01 2.36 2.72", "Cl from -3.58 1.79 1.54 to -3.18 3.41 4.43", "Cl from 2.61 -0.38 1.54 to 1.83 -2.70 1.48", "Cu from -2.04 1.24 -0.23 to -4.16 0.10 -0.44", "Cl from -0.50 0.67 1.57 to -1.60 2.56 1.42", "Cl from -6.68 2.85 1.57 to -5.22 4.15 1.51", "Cl from 5.14 1.79 1.55 to 4.80 3.71 1.49", "Cl from -2.97 -1.49 1.54 to -1.16 -1.10 1.51", "Cl from 2.04 2.85 1.57 to 1.45 1.15 1.57"]}, "starting_structure": {"about": "36 atoms at and beneath the first contact, relaxed in r²SCAN. All places are in Cartesian Å, with x and y from the aim, and z from the host's top. The line of flight crosses x = y = 0 at z = 3.57.", "cell": [[13.081, 7.553, 0.0], [-13.081, 7.553, 0.0], [0.0, 0.0, 24.1]], "atoms": ["Cl -0.50 0.67 1.57", "Cl 2.04 2.85 1.57", "Cl -1.12 3.95 1.57", "Cl 2.61 -0.38 1.54", "Cl -2.97 -1.49 1.54", "Cl -3.58 1.79 1.54", "Cu 0.14 2.49 0.00", "Cu -4.22 -0.03 -0.07", "Cu 4.50 -0.03 -0.08", "Cu -4.21 -2.55 -0.23", "Cu -2.04 1.24 -0.23", "Cu 2.31 1.23 -0.23", "Cu 0.16 -0.07 -0.41", "Cu 2.28 -3.79 -0.41", "Cu -2.00 -3.78 -0.42", "Cu -2.07 3.76 -0.41", "Cu 2.35 3.78 -0.41", "Cu -1.98 -1.30 -0.42", "Cu 2.29 -1.32 -0.42", "Cu -4.24 2.55 -0.42", "Cu 0.15 -2.55 -0.50", "Cu -0.60 1.26 -2.32", "Cu 1.57 2.45 -2.32", "Cu -0.54 3.74 -2.32", "Cu -2.79 0.01 -2.34", "Cu 3.75 1.20 -2.35", "Cu 3.82 -1.29 -2.35", "Cu -2.77 2.49 -2.41", "Cu -2.77 -2.54 -2.41", "Cu 1.60 -0.03 -2.41", "Cu -0.59 -1.27 -2.46", "Cu 1.62 -2.55 -2.46", "Cu -0.60 -3.82 -2.46", "Cu 0.86 1.23 -4.43", "Cu -1.32 0.00 -4.44", "Cu 0.87 -1.29 -4.48"]}, "notes_on_the_results": {"doubts": ["The cell's close-packed rows meet their own images within 22 Å, so chains of collisions along them can meet, and throw off or displace atoms that a wide surface would keep."]}, "run_times": ["r²SCAN relaxation in VASP (198 atoms): 5,677 s on 32 vCPUs (Intel Xeon).", "single points of a free atom or molecule in VASP, in several spin states (r²SCAN), 2 runs (1 atoms): 28 to 32 s each on 16 vCPUs (AMD EPYC).", "a leg of a r²SCAN trajectory in VASP, 8 runs (199 atoms): 5,791 to 21,103 s each on 32 vCPUs (AMD EPYC, Intel Xeon).", "r²SCAN relaxation in VASP, after an impact, 5 runs (196 atoms): 1,884 to 14,983 s each on 32 vCPUs (AMD EPYC).", "single points in VASP (r²SCAN, r²SCAN+rVV10, PBEsol, RPBE), 3 runs (196 to 199 atoms): 1,458 to 3,278 s each on 32 vCPUs (AMD EPYC, Intel Xeon).", "single points of a free atom or molecule in VASP, in several spin states (r²SCAN, r²SCAN+rVV10, PBEsol, RPBE), 2 runs (1 atoms): 54 to 68 s each on 16 vCPUs (AMD EPYC).", "single point in VASP (r²SCAN), 2 runs (196 to 198 atoms): 4,642 to 5,232 s each on 32 vCPUs (AMD EPYC, Intel Xeon).", "r²SCAN single point in VASP, with Bader's charges by critic2 (198 atoms): 3,346 s on 32 vCPUs (AMD EPYC)."]}